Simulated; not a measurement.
{"formula": "BaAu2SnSb", "space_group": "I-4m2", "property": "Bader charges", "method": {"name": "r²SCAN+rVV10, with Bader's analysis of the density", "program": "our DFT code", "known_error": "In our tests on over 100 crystals, our DFT code's and VASP's mean charges of an element differed by 0.01 e in the median, and by about 0.3 e at most, in perchlorates, where our DFT code's match a calculation with all the electrons."}, "notes": ["A Bader charge is not an oxidation state: in a salt it's usually smaller, and in an alloy it also counts how the atoms share the space.", "Our own script averages the atoms' charges, and gives any maximum of the density on a bond between two like atoms of a non-metal or metalloid to those atoms.", "Electrons between the atoms, as in an electride, count as an atom's unless the density has a maximum there.", "The values leave out spin–orbit coupling."], "values": {"mean_charges_e": {"Ba": 1.34, "Au": -0.85, "Sn": 0.35, "Sb": 0.0}, "mean_basin_volumes_Å3": {"Ba": 27.0, "Au": 27.0, "Sn": 24.0, "Sb": 26.7}}, "structure": {"cell": {"a": 4.759, "c": 11.637}, "sites": [["Ba", "2a", 0, 0, 0], ["Au", "4e", 0, 0, 0.3827], ["Sn", "2c", 0, 0.5, 0.25], ["Sb", "2d", 0, 0.5, 0.75]], "relaxed_in": "r²SCAN+rVV10", "starting_structure": "a calculated one from the Alexandria database"}, "ground_state": {"method": "r²SCAN+rVV10", "program": "our DFT code", "energy_above_hull_meV_per_atom": 94, "magnetic_order": "none"}, "run_times": {"this_property": ["Our DFT code, r²SCAN+rVV10 single point with Bader charges (5 atoms, 864 k-points): 51 s on 4 vCPUs (Intel Xeon)."]}}